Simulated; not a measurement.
{"material": "Ba(110) on MoSi-ended Mo₃Si(001) (A15 structure)", "family": "metal films on silicides and a germanide", "design": {"metal": "Ba(110)", "substrate": "Mo3Si(001):MoSi"}, "interface": "Ba(110) on MoSi-ended Mo₃Si(001) (A15 structure)", "metal_structure": "bcc", "model": "A clean film on a clean face, at 0 K. It is strained to a common cell with at least six of its atoms to a layer, and never to a smaller one or a multiple of that, even where the two lattices match, so it usually meets the face at many different sites. The work of adhesion is the work to part them, or twice the metal's surface energy if that is less. The contact angle follows from it by the Young–Dupré equation.", "method": "r²SCAN+rVV10 with PAW at 450 eV, in the DFT code. The learned potential PET-MAD searched for the face's reconstruction and the film's placing, and DFT relaxed the lowest that it found, with the ceramic's lower half held and the film's outer layers rigid. There is no dipole correction. Each material's crystal and surface energy, and an insulator's band edges, were calculated once beforehand, and aren't among this design's timed runs.", "check_against_measurements": {"summary": "No measurement of wetting was found for these crystals, so the values are unchecked. On insulating oxides and halides, the same method's changes were 0.73 J/m² off, against 0.84 for predicting none.", "properties": {}}, "warnings": ["This face's ending names its highest atoms, or an ionic crystal's highest cation, which needn't make up its whole outer plane."], "work_of_adhesion_J_per_m2": 0.8, "work_to_part_J_per_m2": 2.08, "work_to_part_before_sides_relax_J_per_m2": 2.24, "work_to_part_by_PET_MAD_J_per_m2": 1.86, "given_back_as_sides_relax_J_per_m2": {"film": 0.12, "ceramic": 0.04}, "contact_angle_degrees": 0, "metal_surface_energy_J_per_m2": 0.4, "ceramic_surface_energy_mean_of_both_faces_J_per_m2": 3.13, "first_layer_above_highest_ceramic_atom_angstrom": 2.7, "first_layer_to_nearest_ceramic_atom": {"Ba–Mo": {"least_angstrom": 3.23, "mean_angstrom": 3.36, "film_atoms": 7, "film_atoms_near_the_least": 7, "near_means_within_angstrom": 0.35}, "Ba–Si": {"least_angstrom": 3.26, "mean_angstrom": 3.46, "film_atoms": 7, "film_atoms_near_the_least": 6, "near_means_within_angstrom": 0.35}}, "in_the_top_angstrom_of_a_cell_of_the_bare_face": "1 Si and 2 Mo", "area_angstrom2": 118.8, "film_principal_strains": [-0.0171, -0.0269], "angle_as_laid_between_film_shortest_in_plane_bond_and_face_shortest_repeat_degrees": 9.5, "k_mesh": [4, 2, 1], "crystals": ["Mo₃Si is indexed in Pm-3n, with a = 4.874 Å, as DFT relaxed it. It started from the Crystallography Open Database's entry 1539541, which PET-MAD relaxed first."], "structure_relaxed_by_PET_MAD": {"cell_angstrom": [[4.874, 4.874, 0.0], [-9.748, 14.622, 0.0], [0.0, 0.0, 32.876]], "elements": ["Mo", "Mo", "Mo", "Mo", "Mo", "Mo", "Mo", "Mo", "Mo", "Mo", "Si", "Si", "Si", "Si", "Si", "Mo", "Mo", "Mo", "Mo", "Mo", "Mo", "Mo", "Mo", "Mo", "Mo", "Mo", "Mo", "Mo", "Mo", "Mo", "Si", "Si", "Si", "Si", "Si", "Mo", "Mo", "Mo", "Mo", "Mo", "Mo", "Mo", "Mo", "Mo", "Mo", "Mo", "Mo", "Mo", "Mo", "Mo", "Si", "Si", "Si", "Si", "Si", "Mo", "Mo", "Mo", "Mo", "Mo", "Mo", "Mo", "Mo", "Mo", "Mo", "Mo", "Mo", "Mo", "Mo", "Mo", "Si", "Si", "Si", "Si", "Si", "Mo", "Mo", "Mo", "Mo", "Mo", "Ba", "Ba", "Ba", "Ba", "Ba", "Ba", "Ba", "Ba", "Ba", "Ba", "Ba", "Ba", "Ba", "Ba", "Ba", "Ba", "Ba", "Ba", "Ba", "Ba", "Ba", "Ba", "Ba", "Ba", "Ba", "Ba", "Ba", "Ba"], "positions_angstrom": [[-3.618, 9.708, 13.747], [-3.633, 14.611, 13.792], [-8.517, 14.63, 13.778], [1.24, 4.867, 13.762], [1.253, 9.724, 13.735], [-1.23, 9.737, 13.776], [-6.115, 9.756, 13.794], [-6.132, 14.657, 13.744], [3.621, 4.894, 13.737], [-1.239, 4.879, 13.765], [-2.409, 7.304, 13.774], [-2.406, 12.186, 13.838], [-7.347, 12.182, 13.837], [2.406, 2.44, 13.774], [2.436, 7.309, 13.791], [0.004, 12.169, 12.801], [-4.874, 12.184, 12.854], [-4.879, 17.073, 12.8], [-0.005, 2.442, 12.789], [0.006, 7.306, 12.789], [-2.434, 6.089, 11.42], [-2.439, 10.967, 11.445], [-7.311, 10.965, 11.45], [-7.311, 15.836, 11.425], [2.436, 6.088, 11.425], [-2.44, 8.533, 11.425], [-2.438, 13.404, 11.452], [-7.31, 13.402, 11.445], [2.433, 3.656, 11.42], [2.437, 8.531, 11.425], [-4.885, 9.751, 11.447], [-4.865, 14.62, 11.446], [0.007, 0.0, 11.423], [-0.001, 4.874, 11.423], [-0.01, 9.748, 11.422], [-4.875, 7.313, 10.317], [-4.874, 12.184, 10.338], [-4.872, 17.056, 10.317], [-0.0, 2.436, 10.31], [0.002, 7.31, 10.31], [-3.656, 9.748, 9.016], [-3.656, 14.622, 9.016], [-8.53, 14.622, 9.016], [1.218, 4.874, 9.016], [1.218, 9.748, 9.016], [-1.218, 9.748, 9.016], [-6.093, 9.748, 9.016], [-6.093, 14.622, 9.016], [3.656, 4.874, 9.016], [-1.218, 4.874, 9.016], [-2.437, 7.311, 9.016], [-2.437, 12.185, 9.016], [-7.311, 12.185, 9.016], [2.437, 2.437, 9.016], [2.437, 7.311, 9.016], [-0.0, 12.185, 7.788], [-4.874, 12.185, 7.788], [-4.874, 17.059, 7.788], [-0.0, 2.437, 7.788], [-0.0, 7.311, 7.788], [-2.437, 6.087, 6.641], [-2.437, 10.961, 6.641], [-2.437, 15.836, 6.641], [-7.311, 15.836, 6.641], [2.437, 6.087, 6.641], [-2.437, 8.535, 6.641], [-2.437, 13.409, 6.641], [-7.311, 13.409, 6.641], [2.437, 3.661, 6.641], [-2.437, 3.661, 6.641], [-4.874, 9.748, 6.46], [-4.874, 14.622, 6.46], [-4.874, 19.496, 6.46], [-0.0, 4.874, 6.46], [-0.0, 9.748, 6.46], [-4.873, 7.31, 5.5], [-4.873, 12.185, 5.5], [-4.873, 17.059, 5.5], [0.002, 2.436, 5.5], [0.002, 7.31, 5.5], [4.768, 7.437, 16.246], [0.119, 7.214, 16.248], [0.555, 11.667, 16.328], [-3.38, 10.703, 16.724], [-2.464, 14.608, 16.963], [-6.405, 13.648, 16.724], [4.305, 2.963, 16.332], [1.343, 0.949, 20.236], [2.033, 5.124, 20.113], [2.663, 9.373, 20.116], [-1.514, 8.685, 20.236], [-0.768, 12.826, 20.366], [-4.941, 12.139, 20.427], [-4.254, 16.318, 20.36], [4.44, 7.615, 23.834], [0.263, 6.919, 23.834], [0.959, 11.096, 23.834], [-3.219, 10.4, 23.834], [-2.523, 14.578, 23.834], [-6.7, 13.882, 23.834], [3.744, 3.437, 23.834], [1.307, 1.0, 27.376], [2.003, 5.178, 27.376], [2.7, 9.356, 27.376], [-1.478, 8.659, 27.376], [-0.782, 12.837, 27.376], [-4.96, 12.141, 27.376], [-4.263, 16.319, 27.376]]}, "structure_relaxed_by_DFT": {"cell_angstrom": [[4.874, 4.874, 0.0], [-9.748, 14.622, 0.0], [0.0, 0.0, 32.876]], "elements": ["Mo", "Mo", "Mo", "Mo", "Mo", "Mo", "Mo", "Mo", "Mo", "Mo", "Si", "Si", "Si", "Si", "Si", "Mo", "Mo", "Mo", "Mo", "Mo", "Mo", "Mo", "Mo", "Mo", "Mo", "Mo", "Mo", "Mo", "Mo", "Mo", "Si", "Si", "Si", "Si", "Si", "Mo", "Mo", "Mo", "Mo", "Mo", "Mo", "Mo", "Mo", "Mo", "Mo", "Mo", "Mo", "Mo", "Mo", "Mo", "Si", "Si", "Si", "Si", "Si", "Mo", "Mo", "Mo", "Mo", "Mo", "Mo", "Mo", "Mo", "Mo", "Mo", "Mo", "Mo", "Mo", "Mo", "Mo", "Si", "Si", "Si", "Si", "Si", "Mo", "Mo", "Mo", "Mo", "Mo", "Ba", "Ba", "Ba", "Ba", "Ba", "Ba", "Ba", "Ba", "Ba", "Ba", "Ba", "Ba", "Ba", "Ba", "Ba", "Ba", "Ba", "Ba", "Ba", "Ba", "Ba", "Ba", "Ba", "Ba", "Ba", "Ba", "Ba", "Ba"], "positions_angstrom": [[-3.623, 9.711, 13.729], [-3.637, 14.626, 13.772], [-8.52, 14.64, 13.75], [1.227, 4.876, 13.744], [1.241, 9.729, 13.726], [-1.229, 9.728, 13.748], [-6.111, 9.743, 13.773], [-6.126, 14.656, 13.73], [3.634, 4.891, 13.726], [-1.227, 4.869, 13.743], [-2.415, 7.297, 13.756], [-2.426, 12.184, 13.836], [-7.323, 12.184, 13.835], [2.412, 2.448, 13.756], [2.435, 7.311, 13.777], [-0.003, 12.17, 12.814], [-4.874, 12.184, 12.878], [-4.872, 17.073, 12.815], [-0.008, 2.442, 12.793], [0.007, 7.304, 12.792], [-2.434, 6.094, 11.412], [-2.438, 10.971, 11.433], [-7.314, 10.972, 11.436], [-7.309, 15.844, 11.41], [2.442, 6.096, 11.415], [-2.439, 8.525, 11.41], [-2.435, 13.397, 11.437], [-7.311, 13.398, 11.433], [2.433, 3.653, 11.412], [2.432, 8.525, 11.415], [-4.884, 9.753, 11.433], [-4.865, 14.616, 11.433], [0.007, -0.003, 11.413], [-0.0, 4.873, 11.413], [-0.007, 9.75, 11.413], [-4.877, 7.316, 10.338], [-4.874, 12.185, 10.358], [-4.872, 17.054, 10.338], [-0.001, 2.436, 10.326], [0.001, 7.311, 10.326], [-3.656, 9.748, 9.016], [-3.656, 14.622, 9.016], [-8.53, 14.622, 9.016], [1.218, 4.874, 9.016], [1.218, 9.748, 9.016], [-1.218, 9.748, 9.016], [-6.093, 9.748, 9.016], [-6.093, 14.622, 9.016], [3.656, 4.874, 9.016], [-1.218, 4.874, 9.016], [-2.437, 7.311, 9.016], [-2.437, 12.185, 9.016], [-7.311, 12.185, 9.016], [2.437, 2.437, 9.016], [2.437, 7.311, 9.016], [-0.0, 12.185, 7.788], [-4.874, 12.185, 7.788], [-4.874, 17.059, 7.788], [-0.0, 2.437, 7.788], [-0.0, 7.311, 7.788], [-2.437, 6.087, 6.641], [-2.437, 10.961, 6.641], [-2.437, 15.836, 6.641], [-7.311, 15.836, 6.641], [2.437, 6.087, 6.641], [-2.437, 8.535, 6.641], [-2.437, 13.409, 6.641], [-7.311, 13.409, 6.641], [2.437, 3.661, 6.641], [-2.437, 3.661, 6.641], [-4.874, 9.748, 6.46], [-4.874, 14.622, 6.46], [-4.874, 19.496, 6.46], [-0.0, 4.874, 6.46], [-0.0, 9.748, 6.46], [-4.873, 7.31, 5.5], [-4.873, 12.185, 5.5], [-4.873, 17.059, 5.5], [0.002, 2.436, 5.5], [0.002, 7.31, 5.5], [4.762, 7.404, 16.241], [0.087, 7.204, 16.238], [0.52, 11.68, 16.339], [-3.39, 10.722, 16.791], [-2.454, 14.622, 17.033], [-6.406, 13.653, 16.796], [4.322, 2.934, 16.347], [1.353, 0.977, 20.323], [2.056, 5.15, 20.133], [2.693, 9.402, 20.132], [-1.478, 8.704, 20.321], [-0.744, 12.833, 20.421], [-4.944, 12.147, 20.461], [-4.261, 16.34, 20.423], [4.444, 7.612, 23.868], [0.266, 6.916, 23.868], [0.962, 11.093, 23.868], [-3.216, 10.397, 23.868], [-2.519, 14.575, 23.868], [-6.697, 13.878, 23.868], [3.747, 3.434, 23.868], [1.31, 0.997, 27.41], [2.007, 5.175, 27.41], [2.703, 9.352, 27.41], [-1.475, 8.656, 27.41], [-0.778, 12.834, 27.41], [-4.956, 12.138, 27.41], [-4.26, 16.316, 27.41]]}, "work_of_adhesion_is_capped": "The calculated work to part is larger than the metal's own work of cohesion, so the work of adhesion is the latter. The work to part is the interface's, and a margin of under about 0.1 J/m² doesn't settle which would break first.", "run_times": ["search of a film's placings with PET-MAD (108 atoms): 129 s on 16 vCPUs (AMD EPYC).", "r²SCAN+rVV10 relaxation of a slab, 5 runs (28 to 108 atoms): 39 to 251 s each on 16 vCPUs (AMD EPYC, Intel Xeon)."]}